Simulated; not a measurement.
{"formula": "K2Sc(CO3)(PO4)", "space_group": "P2_1/m", "property": "orbital make-up of the electronic states", "method": {"name": "r²SCAN, with Löwdin's projections of the states", "program": "our DFT code", "known_error": "In our tests on 61 crystals, our DFT code and VASP agreed within 0.05 eV on a centre and 1 point on a share nine times in ten, but another choice of orbitals often changes a share by 10 to 60% of itself, and typically moves a centre by 0.1 eV, or by 0.3 for an early metal's d and 0.7 for a metal's p."}, "notes": ["Our DFT code projects the states on free atoms' orbitals, made orthogonal by Löwdin's method, and our own script averages over energy, so counts and shares are approximate.", "A shell's centre is the mean energy of the middle 80% of its filled states, over all its element's atoms, and its marks are the means around their 10% and 90% points. Its count includes its share of the bonds, so a formally empty shell has one too.", "What a shell has below the lowest energy that is counted, as in the 2s bands of N, O and F, is left out, so its count can be short.", "Energies are from the valence-band top, and states are counted down to −12 eV, or −17 for K 3p. A shell may have gaps between its marks, so its centre is a mean and needn't be a level. Weight in a distant band can pull a mark far out, and the centre too.", "The shares of the highest filled and the lowest empty state are means over any states that are degenerate with them. Those within 0.3 eV can differ, since a flatter band nearby can outweigh that state.", "The rest of the states lies in shells that aren't named, such as most elements' outer s, or in no orbital, as between the atoms. Most metals' empty p shells aren't projected on, so their neighbours' counts and shares take in part of that weight.", "The d shell of Sc is wide enough to take in part of the neighbours' states, so its weight in the filled states can be too high.", "The remaining notes are on the crystal's structure and ground state.", "The gap in r²SCAN is typically 20 to 30% too narrow, by our tests."], "structure": {"cell": {"a": 5.623, "b": 6.823, "c": 9.801, "beta": 89.16}, "sites": [["K", "4f", 0.253, 0.0217, 0.2277], ["Sc", "2e", 0.2141, 0.25, 0.6329], ["C", "2e", 0.2611, 0.25, 0.8929], ["P", "2e", 0.722, 0.25, 0.4359], ["O", "2e", 0.0538, 0.25, 0.8352], ["O", "2e", 0.2909, 0.25, 0.0181], ["O", "2e", 0.4389, 0.25, 0.8041], ["O", "2e", 0.4511, 0.25, 0.4704], ["O", "2e", 0.8638, 0.25, 0.5701], ["O", "4f", 0.2165, 0.5639, 0.6457]], "relaxed_in": "r²SCAN", "starting_structure": "a calculated one from the Materials Project"}, "values": {"filled_shells": {"K 3p": {"electrons_per_atom": 6.0, "centre_eV": -11.48, "lower_mark_eV": -11.9, "upper_mark_eV": -11.3}, "Sc 3d": {"electrons_per_atom": 1.1, "centre_eV": -3.3, "lower_mark_eV": -6.4, "upper_mark_eV": -0.8}, "C 2p": {"electrons_per_atom": 1.4, "centre_eV": -5.37, "lower_mark_eV": -5.8, "upper_mark_eV": -4.8}, "P 3p": {"electrons_per_atom": 1.0, "centre_eV": -5.1, "lower_mark_eV": -5.6, "upper_mark_eV": -3.0}, "O 2p": {"electrons_per_atom": 5.0, "centre_eV": -2.71, "lower_mark_eV": -6.1, "upper_mark_eV": -0.6}}, "shares_within_0.3_eV_of_the_valence_band_top_percent": {"O 2p": 95, "Sc 3d": 3, "the rest": 2}, "shares_within_0.3_eV_of_the_conduction_band_bottom_percent": {"Sc 3d": 87, "O 2p": 6, "C 2p": 1, "P 3p": 1, "the rest": 4}, "shares_of_the_highest_filled_state_percent": {"O 2p": 96, "Sc 3d": 2, "the rest": 2}, "shares_of_the_lowest_empty_state_percent": {"Sc 3d": 85, "O 2p": 4, "C 2p": 2, "P 3p": 2, "the rest": 7}}, "ground_state": {"method": "r²SCAN", "program": "our DFT code", "energy_above_hull_meV_per_atom": 35, "magnetic_order": "none"}, "notes_on_the_results": {"notes": ["The highest energy at which K 3p holds most of the states is −11.16 eV, and the next band begins 3.10 eV above that."]}, "run_times": {"this_property": ["Our DFT code, r²SCAN single point with density of states (24 atoms, 60 k-points, 480-point k-mesh for the density of states): 70 s on 16 vCPUs (Intel Xeon)."]}}